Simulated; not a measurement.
{"formula": "CeBr2Cl", "space_group": "P2_1/m", "property": "magnetic ground state among collinear orders", "method": {"name": "r²SCAN+U (U = 1 eV on Ce)", "program": "dft", "known_error": "On oxides and halides of Ce and uranium we have tested it on only two measured magnets, which are too few to give its error."}, "notes": ["The moments are spins alone, and a site's is that within a sphere whose radius is about 0.4 of its atom's shortest bond.", "In our tests on UO₂, CeO₂ and CeF₃, the gap in r²SCAN+U was about 1 to 3 eV too narrow (against the measured gaps in Chen and Kaltsoyannis, J. Phys. Chem. C 126, 11426, 2022; Lukens et al., Chemical Science, 2023; and Itoh et al., Journal of Luminescence, 2009)."], "caution": "Some of these results are doubtful; see the notes after them.", "values": {"magnetic_order": "ferromagnetic", "kind_of_order_is_decided_in_this_method": false, "net_moment_μB_per_formula_unit": 1.0, "magnetisation_T": 0.099, "site_moments_μB": {"Ce": 0.99}, "list_of_orders": [{"order": "spins opposed in all of the Ce–Ce pairs at 4.39 Å, half at 4.89 Å, half at 5.11 Å and half at 5.16 Å", "energy_meV_per_magnetic_atom": -0.2}, {"order": "parallel spins", "energy_meV_per_magnetic_atom": 0}, {"order": "spins opposed in none of the Ce–Ce pairs at 4.39 Å, all at 4.89 Å, none at 5.11 Å and none at 5.16 Å", "energy_meV_per_magnetic_atom": 0.0}, {"order": "spins opposed in none of the Ce–Ce pairs at 4.39 Å, none at 4.89 Å, none at 5.11 Å and all at 5.16 Å", "energy_meV_per_magnetic_atom": 0.0}]}, "structure": {"cell": {"a": 7.665, "b": 4.393, "c": 7.854, "beta": 116.83}, "sites": [["Ce", "2e", 0.1632, 0.25, 0.3329], ["Br", "2e", 0.1216, 0.25, 0.9094], ["Br", "2e", 0.5757, 0.25, 0.7039], ["Cl", "2e", 0.8186, 0.25, 0.4144]], "relaxed_in": "r²SCAN+U (U = 1 eV on Ce)", "starting_structure": "a calculated one from the Open Quantum Materials Database"}, "ground_state": {"method": "r²SCAN+U", "program": "dft", "energy_above_hull_meV_per_atom": 0}, "notes_on_the_results": {"notes": ["By their coarse meshes of k-points, the list's energies can be several meV off.", "The lowest orders that were compared lie within 1 meV per magnetic atom of each other, so in this method the crystal would order only below about 10 K, if at all, unless other pairs of spins couple more strongly.", "The magnetic order is undecided, since the lowest states are too close to rank with confidence. One of them has opposed spins and no net moment, and the values are for another.", "No state is clearly lower than this one, of those found from ten collinear starts. The list's distances and energies, per Ce, are from rougher runs with fewer k-points, on the structure relaxed from parallel spins. With the full k-points, and relaxed only where that promised a gain, the best other state lies 0.2 meV per Ce lower. That is so slight that parallel spins are shown by convention. The gap depends on the order: in r²SCAN+U and on the same k-points, another state, with opposed spins and no net moment, has a gap that is 0.08 eV wider. The list leaves out further states, from 0.0 up.", "The electrons with a U may settle in several states, and this is the lowest that a search found in this cell. The orbitals with a U have less symmetry than the starting structure, and the atoms were free to follow. The moment on Ce is the spin alone, without the orbital moment, which opposes the spin and is usually larger. A run that starts from free atoms' orbitals, with high parallel spins, ends instead in another insulating state. That lies 37 meV per atom above the lowest state that a search of the orbitals finds, with both on a starting guess that a learned potential had relaxed and DFT hadn't."]}}